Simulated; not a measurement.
{"formula": "V2WCr", "space_group": "Immm", "property": "optical response and colour of a metal", "method": {"name": "r²SCAN", "program": "dft", "known_error": "In our tests on 21 metals, its reflectance near 633 nm missed the measured one by 4 percentage points in the median, but by 19 to 28 in copper, TiN and AuAl₂, and in an earlier test by 38 in VN."}, "notes": ["The spectrum is that of independent particles, without local fields or spin–orbit coupling. The free electrons' damping isn't calculated, but taken as 0.1 eV. The transitions between bands are smeared by 0.1 eV, and their lifetimes, which would smooth peaks and dips, are left out.", "A reflectance is a flat surface's at normal incidence, and the colour is that of its mirror reflection in daylight. They and ε are means over polarisations. The film is free-standing and has that mean ε, and the sunlight is AM1.5G. The sphere is far smaller than the wavelength, and a value for a range is a mean over photon energy.", "The lowest plasmon is taken as the first energy at which ε₁ rises through zero with an ε₂ under 2, or under 5 if that zero is sharp. The strongest peak of energy loss can lie far higher. Over 8 eV ε₁ often grazes zero, so the plasmon can be many eV wide, and another zero could have counted. Its energy hasn't been tested against measurement.", "The remaining notes are on the crystal's structure and ground state.", "r²SCAN puts the magnetic metals Cr, Fe and Co too low in energy beside many of their compounds, so one that has been made can seem unstable, most of all where that element is among its competing phases."], "values": {"unscreened_plasma_energy_of_free_electrons_eV": 6.44, "least_unscreened_plasma_energy_over_polarisations_eV": 5.86, "polarisation_of_plasmon_and_onset": "along a", "lowest_plasmon_eV": 12.3, "interband_onset_eV": null, "reflectance_percent": {"450 nm": 58, "550 nm": 57, "633 nm": 57, "650 nm": 58}, "permittivity_at_633_nm": {"ε1": 1.4, "ε2": 26}, "interband_ε2": {"0.5 eV": 73, "0.75 eV": 40, "1 eV": 32, "1.25 eV": 30, "1.5 eV": 29, "2 eV": 26, "3 eV": 24, "5 eV": 16}, "colour_CIELAB": {"L*": 80, "a*": 0, "b*": -1, "C*": 1}, "sunlight_absorbed_by_an_opaque_piece_percent": 35, "daylight_through_a_10_nm_film_percent": 15, "width_of_hyperbolic_range_eV": 0.0, "absorption_of_a_small_sphere_in_water_um2_per_um3": {"400 to 700 nm": 9.7, "700 to 1350 nm": 4.4}, "mean_interband_ε2_from_800_to_2500_nm": 37}, "structure": {"cell": {"a": 2.985, "b": 4.283, "c": 8.367}, "sites": [["V", "4i", 0, 0, 0.2573], ["W", "2b", 0, 0.5, 0.5], ["Cr", "2d", 0.5, 0, 0.5]], "relaxed_in": "r²SCAN", "starting_structure": "a calculated one, made by putting other elements into a structure from the Materials Project or the Crystallography Open Database and relaxing it with the learned potential PET-OMat"}, "ground_state": {"method": "r²SCAN", "program": "dft", "energy_above_hull_meV_per_atom": 54, "magnetic_order": "none"}, "notes_on_the_results": {"notes": ["The free electrons' plasma energy is 6.44 eV (6.8 along a, 6.6 along b and 5.9 along c). The plasmon is given for light polarised along a, where the crystal conducts best. That polarisation's ε₁ first rises through zero at 1.94 eV, but with an ε₂ of 27 that is too damped to count as a plasmon. The lowest zero that is sharp, or has little loss, is the plasmon at 12.30 eV.", "For light polarised along a, the ε₂ of the transitions between bands is already over 1 at 0.3 eV, the lowest energy that is looked at, so no onset is given. A clear window, in which it stays under 1 just above the plasmon, is looked for only where the plasmon lies under 5 eV.", "At 633 nm, depending on the polarisation, it reflects 58% along a, 54% along b and 59% along c, a contrast of 5 points.", "The absorption of a small sphere of it in water has no strong, clear peak between 0.5 and 5 eV, but rises to 27 μm² per μm³ by 5 eV. The sphere's plasmon needs ε₁ near −3.5 and a small ε₂.", "From 2.45 eV to 2.91 eV, ε₁ is negative for one polarisation and positive for another, and that is the widest of several such stretches. But to count as hyperbolic it has to be larger in size than ε₂ in both, and no such range is 0.05 eV wide. Within that stretch it comes nearest at 2.72 eV, where ε is −1.4 + 26i along a, 2.0 + 27i along b and −1.8 + 26i along c."]}, "run_times": {"this_property": ["r²SCAN single point with independent-particle optics (4 atoms, 1,080 k-points, 66 bands, k·p interpolation between the k-points): 66 s on 4 vCPUs (AMD EPYC)."]}}